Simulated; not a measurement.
{"formula": "Zr2Au6Al", "space_group": "C2/m", "property": "optical response and colour of a metal", "method": {"name": "r²SCAN", "program": "dft", "known_error": "In our tests on 21 metals, its reflectance near 633 nm missed the measured one by 4 percentage points in the median, but by 19 to 28 in copper, TiN and AuAl₂, and in an earlier test by 38 in VN."}, "notes": ["The spectrum is that of independent particles, without local fields or spin–orbit coupling. The free electrons' damping isn't calculated, but taken as 0.1 eV. The transitions between bands are smeared by 0.1 eV, and their lifetimes, which would smooth peaks and dips, are left out.", "A reflectance is a flat surface's at normal incidence, and the colour is that of its mirror reflection in daylight. They and ε are means over polarisations. The film is free-standing and has that mean ε, and the sunlight is AM1.5G. The sphere is far smaller than the wavelength, and a value for a range is a mean over photon energy.", "r²SCAN puts the filled d bands of Au too high, so any transitions from them begin too low, in a true metal by some tenths of an eV.", "The lowest plasmon is taken as the first energy at which ε₁ rises through zero with an ε₂ under 2, or under 5 if that zero is sharp. The strongest peak of energy loss can lie far higher. Over 8 eV ε₁ often grazes zero, so the plasmon can be many eV wide, and another zero could have counted. Its energy hasn't been tested against measurement."], "structure": {"cell": {"a": 4.996, "b": 15.192, "c": 4.944, "beta": 119.42}, "sites": [["Zr", "4g", 0, 0.1629, 0], ["Au", "4i", 0.3313, 0, 0.1706], ["Au", "8j", 0.1695, 0.3363, 0.3343], ["Al", "2c", 0, 0, 0.5]], "relaxed_in": "r²SCAN", "starting_structure": "a calculated one from the Alexandria database"}, "values": {"unscreened_plasma_energy_of_free_electrons_eV": 3.6, "least_unscreened_plasma_energy_over_polarisations_eV": 3.14, "polarisation_of_plasmon_and_onset": "in the direction in which the crystal conducts best", "lowest_plasmon_eV": 12.16, "interband_onset_eV": null, "reflectance_percent": {"450 nm": 51, "550 nm": 52, "633 nm": 52, "650 nm": 52}, "permittivity_at_633_nm": {"ε1": 4.8, "ε2": 21}, "interband_ε2": {"0.5 eV": 37, "0.75 eV": 39, "1 eV": 30, "1.25 eV": 25, "1.5 eV": 25, "2 eV": 21, "3 eV": 16, "5 eV": 12}, "colour_CIELAB": {"L*": 77, "a*": -2, "b*": 1, "C*": 2}, "sunlight_absorbed_by_an_opaque_piece_percent": 45, "daylight_through_a_10_nm_film_percent": 21, "width_of_hyperbolic_range_eV": 0.0, "absorption_of_a_small_sphere_in_water_um2_per_um3": {"400 to 700 nm": 13, "700 to 1350 nm": 4.9}, "mean_interband_ε2_from_800_to_2500_nm": 31}, "ground_state": {"method": "r²SCAN", "program": "dft", "energy_above_hull_meV_per_atom": 35, "magnetic_order": "none"}, "notes_on_the_results": {"notes": ["The free electrons' plasma energy is 3.60 eV (4.1 at 7° from a, 3.4 along b and 3.1 nearly perpendicular to the ab plane). The plasmon is given for light polarised in the direction in which the crystal conducts best. That polarisation's ε₁ first rises through zero at 1.20 eV, but with an ε₂ of 23 that is too damped to count as a plasmon. The lowest zero that is sharp, or has little loss, is the plasmon at 12.16 eV.", "Up to 8 eV, the mean ε₂ of the transitions between bands has a local peak of 12 at 5.2 eV. For light polarised in the direction in which the crystal conducts best, the ε₂ of the transitions between bands is already over 1 at 0.3 eV, the lowest energy that is looked at, so no onset is given. A clear window, in which it stays under 1 just above the plasmon, is looked for only where the plasmon lies under 5 eV.", "At 633 nm, depending on the polarisation, the reflectance runs from 49 to 53%, a contrast of 4 points.", "The absorption of a small sphere of it in water has no strong, clear peak between 0.5 and 5 eV, but rises to 40 μm² per μm³ by 5 eV. The sphere's plasmon needs ε₁ near −3.5 and a small ε₂.", "From 2.39 eV to 4.36 eV, ε₁ is negative for one polarisation and positive for another, and that is the widest of several such stretches. But to count as hyperbolic it has to be larger in size than ε₂ in both, and no such range is 0.05 eV wide. Within that stretch it comes nearest at 3.40 eV, where ε is −3.1 + 14i along b and 2.2 + 14i at 10° from c."]}, "run_times": {"this_property": ["r²SCAN single point with independent-particle optics (9 atoms, 375 k-points, 131 bands, k·p interpolation between the k-points): 3.3 min on 4 vCPUs (AMD EPYC)."]}}